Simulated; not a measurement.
{"series": "Ions by the loss of Cl from SiF₃₋ₙClₙ, in the gas", "what_changes": "the number of F ligands that Cl replaces, n", "about": "These values are gathered from the members' own records, and the series may have further members that aren't given here. A pair of members is compared in the methods that have both. The methods disagree on it if two put it in opposite orders, each by more than any stated margin, and it's otherwise too close to tell if one is within that margin. Signs are counted likewise. A percentage is null where the mean size is within the margin. Agreement between methods doesn't show that they're right.", "quantities": [{"quantity": "the threshold at 0 K of dissociative attachment, with the electron on what is lost, in eV", "methods_and_checks": ["A threshold is the least energy that an electron has to bring for the parts at rest, with no barrier or resonance calculated, and a negative one means that the step gives out energy. Single points in PySCF, in a triple-zeta basis with diffuse functions (quadruple zeta for CCSD(T)), on ωB97X-D3(BJ) structures, with a shared spin–orbit shift and, unless the value is vertical, zero-point energy. A member may never have been made. Each ion has the lowest form that any start reached. Other isomers weren't searched for, and may lie lower. Thresholds of attachment aren't checked against measurements."], "members": [{"member": "e⁻ + SiF2Cl → SiF2 + Cl⁻", "ωB97M-V": -1.12, "PBE0-D3(BJ)": -0.72, "r²SCAN-D4": -0.58, "B2GP-PLYP-D3(BJ)": -0.88, "CCSD(T)": -0.94}, {"member": "e⁻ + SiFCl2 → SiFCl + Cl⁻", "ωB97M-V": -0.98, "PBE0-D3(BJ)": -0.61, "r²SCAN-D4": -0.49, "B2GP-PLYP-D3(BJ)": -0.76, "CCSD(T)": -0.83}, {"member": "e⁻ + SiCl3 → SiCl2 + Cl⁻", "ωB97M-V": -0.88, "PBE0-D3(BJ)": -0.53, "r²SCAN-D4": -0.43, "B2GP-PLYP-D3(BJ)": -0.67, "CCSD(T)": -0.75}], "agreement": {"margin": 0.05, "all methods": {"on_each_member's_sign": {"agree": 3, "disagree": 0}, "on_each_pair's_order": {"agree": 3, "disagree": 0}}, "PBE0-D3(BJ) against ωB97M-V": {"on_each_member's_sign": {"agree": 3, "disagree": 0}, "on_each_pair's_order": {"agree": 3, "disagree": 0}, "mean_difference": 0.373, "mean_absolute_difference_as_percent_of_the_mean_size": 37.6, "mean_absolute_difference_in_changes_between_members_as_percent_of_their_mean_size": 20.8}, "r²SCAN-D4 against ωB97M-V": {"on_each_member's_sign": {"agree": 3, "disagree": 0}, "on_each_pair's_order": {"agree": 3, "disagree": 0}, "mean_difference": 0.493, "mean_absolute_difference_as_percent_of_the_mean_size": 49.7, "mean_absolute_difference_in_changes_between_members_as_percent_of_their_mean_size": 37.5}, "B2GP-PLYP-D3(BJ) against ωB97M-V": {"on_each_member's_sign": {"agree": 3, "disagree": 0}, "on_each_pair's_order": {"agree": 3, "disagree": 0}, "mean_difference": 0.223, "mean_absolute_difference_as_percent_of_the_mean_size": 22.5, "mean_absolute_difference_in_changes_between_members_as_percent_of_their_mean_size": 12.5}, "CCSD(T) against ωB97M-V": {"on_each_member's_sign": {"agree": 3, "disagree": 0}, "on_each_pair's_order": {"agree": 3, "disagree": 0}, "mean_difference": 0.153, "mean_absolute_difference_as_percent_of_the_mean_size": 15.4, "mean_absolute_difference_in_changes_between_members_as_percent_of_their_mean_size": 20.8}}}, {"quantity": "the threshold at 0 K of dissociative ionisation, in eV", "methods_and_checks": ["A threshold is the least energy that an electron has to bring for the parts at rest, with no barrier or resonance calculated, and a negative one means that the step gives out energy. Single points in PySCF, in a triple-zeta basis with diffuse functions (quadruple zeta for CCSD(T)), on ωB97X-D3(BJ) structures, with a shared spin–orbit shift and, unless the value is vertical, zero-point energy. A member may never have been made. Each ion has the lowest form that any start reached. Other isomers weren't searched for, and may lie lower. The check that follows covers only the members that are marked as within it. On 16 measured thresholds of dissociative ionisation (of halomethanes, three hydrides and three carbonyls), ωB97M-V is off by a mean of 0.25 eV (2.1%), which passes the limit of 3% that was set beforehand, as do its trends."], "members": [{"member": "e⁻ + SiF2Cl → SiF2⁺ + Cl + 2 e⁻", "ωB97M-V": 13.26, "PBE0-D3(BJ)": 13.41, "r²SCAN-D4": 13.43, "B2GP-PLYP-D3(BJ)": 13.27, "CCSD(T)": 13.35}, {"member": "e⁻ + SiFCl2 → SiFCl⁺ + Cl + 2 e⁻", "ωB97M-V": 12.73, "PBE0-D3(BJ)": 12.87, "r²SCAN-D4": 12.89, "B2GP-PLYP-D3(BJ)": 12.74, "CCSD(T)": 12.81}, {"member": "e⁻ + SiCl3 → SiCl2⁺ + Cl + 2 e⁻", "ωB97M-V": 12.33, "PBE0-D3(BJ)": 12.45, "r²SCAN-D4": 12.47, "B2GP-PLYP-D3(BJ)": 12.33, "CCSD(T)": 12.4}], "agreement": {"margin": 0.05, "all methods": {"on_each_member's_sign": {"agree": 3, "disagree": 0}, "on_each_pair's_order": {"agree": 3, "disagree": 0}}, "PBE0-D3(BJ) against ωB97M-V": {"on_each_member's_sign": {"agree": 3, "disagree": 0}, "on_each_pair's_order": {"agree": 3, "disagree": 0}, "mean_difference": 0.137, "mean_absolute_difference_as_percent_of_the_mean_size": 1.1, "mean_absolute_difference_in_changes_between_members_as_percent_of_their_mean_size": 3.2}, "r²SCAN-D4 against ωB97M-V": {"on_each_member's_sign": {"agree": 3, "disagree": 0}, "on_each_pair's_order": {"agree": 3, "disagree": 0}, "mean_difference": 0.157, "mean_absolute_difference_as_percent_of_the_mean_size": 1.2, "mean_absolute_difference_in_changes_between_members_as_percent_of_their_mean_size": 3.2}, "B2GP-PLYP-D3(BJ) against ωB97M-V": {"on_each_member's_sign": {"agree": 3, "disagree": 0}, "on_each_pair's_order": {"agree": 3, "disagree": 0}, "mean_difference": 0.00667, "mean_absolute_difference_as_percent_of_the_mean_size": 0.1, "mean_absolute_difference_in_changes_between_members_as_percent_of_their_mean_size": 1.1}, "CCSD(T) against ωB97M-V": {"on_each_member's_sign": {"agree": 3, "disagree": 0}, "on_each_pair's_order": {"agree": 3, "disagree": 0}, "mean_difference": 0.08, "mean_absolute_difference_as_percent_of_the_mean_size": 0.6, "mean_absolute_difference_in_changes_between_members_as_percent_of_their_mean_size": 2.2}}}, {"quantity": "the threshold at 0 K of dissociative attachment, with the electron on what remains, in eV", "methods_and_checks": ["A threshold is the least energy that an electron has to bring for the parts at rest, with no barrier or resonance calculated, and a negative one means that the step gives out energy. Single points in PySCF, in a triple-zeta basis with diffuse functions (quadruple zeta for CCSD(T)), on ωB97X-D3(BJ) structures, with a shared spin–orbit shift and, unless the value is vertical, zero-point energy. A member may never have been made. Each ion has the lowest form that any start reached. Other isomers weren't searched for, and may lie lower. Thresholds of attachment aren't checked against measurements."], "members": [{"member": "e⁻ + SiF2Cl → SiF2⁻ + Cl", "ωB97M-V": 2.27, "PBE0-D3(BJ)": 2.35, "r²SCAN-D4": 2.49, "B2GP-PLYP-D3(BJ)": 2.36, "CCSD(T)": 2.33}, {"member": "e⁻ + SiFCl2 → SiFCl⁻ + Cl", "ωB97M-V": 1.94, "PBE0-D3(BJ)": 2.01, "r²SCAN-D4": 2.14, "B2GP-PLYP-D3(BJ)": 2.0, "CCSD(T)": 1.96}, {"member": "e⁻ + SiCl3 → SiCl2⁻ + Cl", "ωB97M-V": 1.63, "PBE0-D3(BJ)": 1.69, "r²SCAN-D4": 1.79, "B2GP-PLYP-D3(BJ)": 1.67, "CCSD(T)": 1.61}], "agreement": {"margin": 0.05, "all methods": {"on_each_member's_sign": {"agree": 3, "disagree": 0}, "on_each_pair's_order": {"agree": 3, "disagree": 0}}, "PBE0-D3(BJ) against ωB97M-V": {"on_each_member's_sign": {"agree": 3, "disagree": 0}, "on_each_pair's_order": {"agree": 3, "disagree": 0}, "mean_difference": 0.07, "mean_absolute_difference_as_percent_of_the_mean_size": 3.6, "mean_absolute_difference_in_changes_between_members_as_percent_of_their_mean_size": 3.1}, "r²SCAN-D4 against ωB97M-V": {"on_each_member's_sign": {"agree": 3, "disagree": 0}, "on_each_pair's_order": {"agree": 3, "disagree": 0}, "mean_difference": 0.193, "mean_absolute_difference_as_percent_of_the_mean_size": 9.9, "mean_absolute_difference_in_changes_between_members_as_percent_of_their_mean_size": 9.4}, "B2GP-PLYP-D3(BJ) against ωB97M-V": {"on_each_member's_sign": {"agree": 3, "disagree": 0}, "on_each_pair's_order": {"agree": 3, "disagree": 0}, "mean_difference": 0.0633, "mean_absolute_difference_as_percent_of_the_mean_size": 3.3, "mean_absolute_difference_in_changes_between_members_as_percent_of_their_mean_size": 7.8}, "CCSD(T) against ωB97M-V": {"on_each_member's_sign": {"agree": 3, "disagree": 0}, "on_each_pair's_order": {"agree": 3, "disagree": 0}, "mean_difference": 0.02, "mean_absolute_difference_as_percent_of_the_mean_size": 1.7, "mean_absolute_difference_in_changes_between_members_as_percent_of_their_mean_size": 12.5}}}]}